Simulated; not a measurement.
{"formula": "BaCO3", "space_group": "Pnma", "property": "surface energy and band edges", "of": {"face": "(1 0 1)", "termination": "2 O, with BaC at 0.35 Å beneath it as cut"}, "method": {"name": "r²SCAN on a slab, with HSE06 for the band edges that are marked so", "program": "dft", "known_error": "In our tests on ten faces, ionisation energies were on average 0.4 eV off in HSE06 and 0.8 in r²SCAN, and up to 1.1 and 1.7 too low (MgO), and seven faces' affinities 0.3 and 0.4 eV off on average, and up to 0.9 and 1.2; the surface energy is untested."}, "notes": ["The band edges are the crystal's own, and leave out the face's states in the gap.", "The cut breaks 13.6 Ba–O (2.76 to 2.84 Å) bonds per nm², for the two new faces together.", "The slab is bare and stoichiometric. A learned potential (PET-OMat) chose its cut and starting positions, from which r²SCAN relaxed it, with its middle held. A reconstruction may have been missed.", "The remaining notes are on the crystal's structure and ground state.", "The gap in r²SCAN is typically 20 to 30% too narrow, by our tests."], "values": {"surface_energy_J_per_m2": 0.44, "ionisation_energy_eV": 5.34, "electron_affinity_eV": 0.35, "ionisation_energy_hse06_eV": 6.23, "electron_affinity_hse06_eV": -0.04, "filled_surface_states_above_valence_top_eV": 0.21, "tensile_surface_stress_averaged_over_directions_N_per_m": 0.3, "outer_atoms_move_out_from_slab_middle_A": {"O": -0.14}}, "structure": {"cell": {"a": 6.396, "b": 5.332, "c": 8.948}, "sites": [["Ba", "4c", 0.2458, 0.25, 0.0838], ["C", "4c", 0.0823, 0.25, 0.7441], ["O", "4c", 0.0892, 0.25, 0.6001], ["O", "8d", 0.0825, 0.0406, 0.8163]], "relaxed_in": "r²SCAN", "starting_structure": "a measured one from the Crystallography Open Database", "slab": {"atoms": 60, "thickness_A": 15.6, "surface_cell": {"a": 5.33, "b": 11.0, "gamma": 90.0}}}, "ground_state": {"method": "r²SCAN", "program": "dft", "energy_above_hull_meV_per_atom": 0, "magnetic_order": "none"}, "run_times": {"this_property": ["The learned potential PET-OMat, first guess at the structure, which DFT may not use (20 atoms): 8 s on 4 vCPUs (Intel Xeon).", "The learned potential PET-OMat, screening and relaxations of candidate slabs, 3 runs (at most 128 atoms): from 88 s (1 face) to 7.3 min (14 faces) on 16 vCPUs, summing to 11 min.", "r²SCAN relaxation in a fixed cell, 6 runs (cell with vacuum): from 18 s (40 atoms, 8 k-points, 6 steps) to 35 s (60 atoms, 12 k-points, 6 steps) on 16 vCPUs (AMD EPYC), summing to 2.6 min.", "r²SCAN single point, 6 runs (cell with vacuum): from 14 s (40 atoms, 16 k-points) to 25 s (60 atoms, 16 k-points) on 16 vCPUs (AMD EPYC), summing to 1.9 min.", "r²SCAN single point, 6 runs: from 13 s (20 atoms, 48 k-points) to 31 s (40 atoms, 6 k-points, cell with vacuum) on 4 vCPUs (AMD EPYC), summing to 2.1 min.", "r²SCAN single point with band energies, 3 runs (60 atoms, cell with vacuum): from 41 s (8 k-points, bands at 18 k-points) to 51 s (12 k-points, bands at 22 k-points) on 16 vCPUs (AMD EPYC), summing to 2.3 min.", "r²SCAN single point with band energies, 2 runs (20 atoms, 24 k-points, bands at 1 k-point): 9 to 10 s each on 4 vCPUs (AMD EPYC).", "HSE06 single point (20 atoms, 24 k-points): 11 s on 16 vCPUs (AMD EPYC).", "HSE06 single point, 3 runs (40 atoms, 6 k-points, cell with vacuum): 3.6 to 7.9 min each on 16 vCPUs (AMD EPYC), summing to 17 min.", "Together these used 9.5 vCPU-hours.", "These runs were for 3 cuts of its faces together."]}}